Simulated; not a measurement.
{"formula": "NiSiAsP2", "space_group": "Cm", "property": "Bader charges", "method": {"name": "r²SCAN, with Bader's analysis of the density", "program": "our DFT code", "known_error": "In our tests on over 100 crystals, our DFT code's and VASP's mean charges of an element differed by 0.01 e in the median, and by about 0.3 e at most, in perchlorates, where our DFT code's match a calculation with all the electrons."}, "notes": ["Sites are numbered by element in the order of the structure's list, and are given only where an element's atoms differ by 0.05 e or more.", "A Bader charge is not an oxidation state: in a salt it's usually smaller, and in an alloy it also counts how the atoms share the space.", "Our own script averages the atoms' charges, and gives any maximum of the density on a bond between two like atoms of a non-metal or metalloid to those atoms.", "Electrons between the atoms, as in an electride, count as an atom's unless the density has a maximum there."], "values": {"mean_charges_e": {"Ni": 0.06, "Si": 1.43, "As": 0.07, "P": -0.78}, "charges_of_unlike_sites_e": {"P1": -0.62, "P2": -0.94}, "mean_basin_volumes_Å3": {"Ni": 11.6, "Si": 11.4, "As": 18.6, "P": 20.0}}, "structure": {"cell": {"a": 10.046, "b": 3.607, "c": 4.818, "beta": 110.78}, "sites": [["Ni", "2a", 0, 0, 0], ["Si", "2a", 0.2309, 0, 0.3187], ["As", "2a", 0.5714, 0, 0.7507], ["P", "2a", 0.4411, 0, 0.2344], ["P", "2a", 0.7823, 0, 0.6412]], "relaxed_in": "r²SCAN", "starting_structure": "a calculated one from the Alexandria database"}, "ground_state": {"method": "r²SCAN", "program": "our DFT code", "energy_above_hull_meV_per_atom": 74, "magnetic_order": "none"}, "run_times": {"this_property": ["Our DFT code, r²SCAN single point with Bader charges (5 atoms, 1,176 k-points): 44 s on 4 vCPUs (AMD EPYC)."]}}